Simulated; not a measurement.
{"formula": "Ni6Pt2Ge", "space_group": "C2/m", "property": "relaxed structure and formation energy", "method": {"name": "r²SCAN", "program": "dft", "known_error": "On magnetic metals in our tests, it missed measured formation enthalpies by 0.08 eV per atom and volumes by 2% on average. Its competing phases and elements may have used any of our builds. Put on one zero, their energies agreed within 0.13 meV per atom in nine of ten, but about one magnetic run in fifty ended in another state."}, "notes": ["A learned potential took the relaxation's first steps, and DFT finished it. No distortion of lower symmetry was looked for, except any that an order of spins or orbitals brings, so the crystal may be unstable against one.", "The values with spin–orbit coupling rest on a further run, with no atom moved and the spins started along c. All the others leave it out.", "The hull is built from a list of measured and predicted phases of these elements, in the same method. Most of those were relaxed by a learned potential and then loosely by DFT, which in a few left the potential's cell as it was.", "In our tests the cohesive energies of 22 transition metals missed by 0.4 eV per atom on average, and a compound carries its elements' errors in proportion.", "The states at the Fermi level are averaged over about 0.1 eV.", "A label such as Ni1 counts that element's sites, in the structure's order.", "The formation energy is relative to ferromagnetic fcc Ni, fcc Pt and diamond Ge.", "Our list of phases has no other structure of this formula, so none was compared.", "r²SCAN can give a metal moments that are too large, or that the real one lacks, and can choose the wrong order."], "values": {"formation_energy_eV_per_atom": -0.091, "energy_above_hull_meV_per_atom": 82, "cohesive_energy_eV_per_atom": 4.89, "band_gap_eV": 0.0, "states_at_fermi_level_per_eV_per_atom": 0.9, "unenhanced_sommerfeld_coefficient_mJ_per_K2_per_mol_of_atoms": 2.11, "density_g_per_cm3": 12.52, "volume_Å3_per_atom": 12.01, "magnetic_order": "ferromagnetic", "kind_of_order_is_decided_in_this_method": true, "net_moment_μB_per_formula_unit": 3.83, "formation_energy_with_spin_orbit_eV_per_atom": -0.089, "band_gap_with_spin_orbit_eV": 0.0, "states_at_fermi_level_with_spin_orbit_per_eV_per_atom": 0.92, "dimensions_of_bonding": 3, "is_polar": false, "nearest_neighbours_Å": {"Ni–Ge": 2.43, "Ni–Ni": 2.44, "Ni–Pt": 2.55}, "neighbours": {"Ni1": "1 Ge at 2.43 Å, 7 Ni (4 at 2.50, 2 at 2.68 and 1 at 2.86 Å) and 4 Pt (2 at 2.55 and 2 at 2.58 Å) [cuboctahedron]", "Ni2": "9 Ni at 2.44 to 2.68 Å, 2 Ge at 2.53 Å and 1 Pt at 2.58 Å [cuboctahedron]", "Ni3": "7 Ni at 2.44 to 2.68 Å, 2 Ge at 2.48 Å and 3 Pt (2 at 2.63 and 1 at 2.70 Å) [cuboctahedron]", "Pt": "8 Ni at 2.55 to 2.70 Å and 4 Pt (2 at 2.68 and 2 at 2.73 Å) [cuboctahedron]", "Ge": "10 Ni (2 at 2.43, 4 at 2.48 and 4 at 2.53 Å) and 2 Ge at 2.68 Å [cuboctahedron]"}, "lowest_mixture_of_other_formulas": [{"formula": "Ni3Pt", "space_group": "Pm-3m", "share_of_atoms": 0.622, "formation_energy_eV_per_atom": -0.09, "structure_is_from": "the Materials Project"}, {"formula": "NiPtGe", "space_group": "P4/nmm", "share_of_atoms": 0.2, "formation_energy_eV_per_atom": -0.371, "structure_is_by_analogy": true}, {"formula": "Ni3Ge", "space_group": "Pm-3m", "share_of_atoms": 0.178, "formation_energy_eV_per_atom": -0.244, "structure_is_from": "the Materials Project"}], "energy_above_that_mixture_meV_per_atom": 82}, "structure": {"cell": {"a": 10.806, "b": 2.677, "c": 7.72, "beta": 104.57}, "sites": [["Ni", "4i", -0.0004, 0, 0.6849], ["Ni", "4i", 0.3331, 0, 0.1036], ["Ni", "4i", 0.3362, 0, 0.7886], ["Pt", "4i", 0.3415, 0, 0.4406], ["Ge", "2a", 0, 0, 0]], "relaxed_in": "r²SCAN", "before_relaxation": {"source": "a calculated one from the Alexandria database", "space_group": "C2/m", "cell": {"a": 10.93, "b": 2.7, "c": 7.788, "beta": 104.63}, "sites": [["Ni", "4i", 0.0001, 0, 0.6837], ["Ni", "4i", 0.3327, 0, 0.1045], ["Ni", "4i", 0.3371, 0, 0.7897], ["Pt", "4i", 0.3402, 0, 0.4402], ["Ge", "2a", 0, 0, 0]]}}, "run_times": {"relaxation_and_ground_state": ["The learned potential PET-OMat, first guess at the structure, which DFT may not use (9 atoms): 8 s on 4 vCPUs (Intel Xeon).", "r²SCAN single point, 2 runs (9 atoms): 22 s (96 k-points, spin-polarised) and 22 s (400 k-points, light settings) on 4 vCPUs (Intel Xeon).", "r²SCAN single point, 46 runs (spin-polarised): from 8 s (9 atoms, 400 k-points, light settings) to 66 s (36 atoms, 100 k-points, light settings) on 16 vCPUs, summing to 18 min.", "r²SCAN relaxation, 2 runs (spin-polarised): 19 s (9 atoms, 400 k-points, 6 steps) and 29 s (18 atoms, 216 k-points, 5 steps) on 16 vCPUs (AMD EPYC).", "r²SCAN single point with band energies, 2 runs (9 atoms, 960 k-points, spin-polarised): 38 s (bands at 285 k-points) and 39 s (bands at 286 k-points) on 16 vCPUs (AMD EPYC).", "r²SCAN single point with density of states (9 atoms, 192 k-points, 1,536-point k-mesh for the density of states, spin-polarised): 24 s on 16 vCPUs (AMD EPYC).", "r²SCAN+SOC single point with density of states (9 atoms, 192 k-points, 1,536-point k-mesh for the density of states): 75 s on 16 vCPUs (Intel Xeon).", "Together these used 5.8 vCPU-hours."]}}